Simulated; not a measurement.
{"formula": "KAlB14", "space_group": "Imma", "property": "spin–orbit splittings at the band edges", "method": {"name": "r²SCAN with spin–orbit coupling", "program": "dft", "known_error": "In our tests on 11 semiconductors with no atom heavier than tellurium, r²SCAN's split-off energies were typically 5% under the measured ones (in Carrier and Wei, arXiv:cond-mat/0403409), while its gaps are usually too narrow, and its spin splittings have had only one test against measurement (Sakano et al., arXiv:1205.3005)."}, "notes": ["The bands, and so the gap, were made self-consistent with spin–orbit coupling, with no atom moved.", "The crystal has an inversion, which with time reversal keeps every level twofold, so no band's spins are split.", "Coordinates of k are in the reciprocal axes of the conventional cell.", "The remaining notes are on the crystal's structure and ground state.", "The gap in r²SCAN is typically 20 to 30% too narrow, by our tests."], "values": {"r²SCAN_gap_without_the_coupling_eV": 2.22, "r²SCAN_gap_with_the_coupling_eV": 2.22, "valence_top_at": "zone-boundary point k = (0, 1, 0)", "conduction_bottom_at": "zone-boundary point k = (0.5, 0, 0.5)", "valence_spin_splitting_meV": 0, "valence_spin_splitting_coefficient_α_eV_Å": 0, "conduction_spin_splitting_meV": 0, "conduction_spin_splitting_coefficient_α_eV_Å": 0}, "structure": {"cell": {"a": 5.833, "b": 10.664, "c": 8.356}, "sites": [["K", "4e", 0, 0.25, 0.6508], ["Al", "4c", 0.25, 0.25, 0.25], ["B", "8h", 0, 0.0855, 0.164], ["B", "8h", 0, 0.1432, 0.3685], ["B", "8h", 0, 0.1647, 0.9681], ["B", "16j", 0.1612, 0.0562, 0.8387], ["B", "16j", 0.25, 0.0779, 0.0451]], "relaxed_in": "r²SCAN", "starting_structure": "a guess, made by putting other elements into another crystal's structure, and relaxing or resizing it with learned potentials"}, "ground_state": {"method": "r²SCAN", "program": "dft", "energy_above_hull_meV_per_atom": 0, "magnetic_order": "none"}, "notes_on_the_results": {"notes": ["Without the coupling, neither edge is a threefold level that lies clear of the other bands, so no split-off energy is given."]}, "run_times": {"this_property": ["r²SCAN+SOC single point with band energies (32 atoms, 45 k-points, with a search for the band edges over many further k-points): 23 s on 16 vCPUs (Intel Xeon)."]}}